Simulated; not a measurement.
{"formula": "Ba2Au3Sn4Ge", "space_group": "P-4m2", "property": "electric field gradients and quadrupole couplings", "method": {"name": "r²SCAN", "program": "dft", "known_error": "These runs use's own PAW data, which differ from the ground state's."}, "notes": ["The gradients are for atoms at rest. Vzz is the tensor's principal value of largest size. A coupling is the size of eQVzz/h, for the isotope's tabulated quadrupole moment Q (Stone, IAEA, INDC(NDS)-0833, 2021). A site's number counts its element's sites in the structure's order.", "Spin–orbit coupling is left out, which can move the gradients at and beside Au and Sn. In our tests it moved some heavy elements' by next to nothing, and Bi's in Bi₂Se₃ by over half."], "caution": "Some of these results are doubtful; see the notes after them.", "structure": {"cell": {"a": 4.884, "c": 11.114}, "sites": [["Ba", "2g", 0, 0.5, 0.2437], ["Au", "1a", 0, 0, 0], ["Au", "2g", 0, 0.5, 0.6282], ["Sn", "1c", 0.5, 0.5, 0.5], ["Sn", "1d", 0, 0, 0.5], ["Sn", "2g", 0, 0.5, 0.8742], ["Ge", "1b", 0.5, 0.5, 0]], "relaxed_in": "r²SCAN", "starting_structure": "a calculated one from the Alexandria database"}, "values": {"sites": {"Ba": {"Vzz_1e21_V_per_m2": -3.58, "asymmetry": 0.54, "isotope": "137Ba", "quadrupole_coupling_size_MHz": 20.4, "highest_NQR_line_MHz": 10.7}, "Au1": {"Vzz_1e21_V_per_m2": -12.3, "asymmetry": 0.0, "Vzz_axis": "along c", "isotope": "197Au", "quadrupole_coupling_size_MHz": 163, "highest_NQR_line_MHz": 81.6}, "Au2": {"Vzz_1e21_V_per_m2": -4.15, "asymmetry": 0.24, "Vzz_axis": "along c (towards a neighbouring Sn)", "isotope": "197Au", "quadrupole_coupling_size_MHz": 54.9, "highest_NQR_line_MHz": 27.7}, "Sn1": {"Vzz_1e21_V_per_m2": -15.6, "asymmetry": 0.0}, "Sn2": {"Vzz_1e21_V_per_m2": -15.4, "asymmetry": 0.0}, "Sn3": {"Vzz_1e21_V_per_m2": 11.2, "asymmetry": 0.06}, "Ge": {"Vzz_1e21_V_per_m2": -10.8, "asymmetry": 0.0, "isotope": "73Ge", "quadrupole_coupling_size_MHz": 51.0, "highest_NQR_line_MHz": 8.49}}}, "ground_state": {"method": "r²SCAN", "program": "dft", "energy_above_hull_meV_per_atom": 13, "magnetic_order": "none"}, "notes_on_the_results": {"notes": ["At Au2, a coarser mesh of k-points changes the gradient by 6%.", "By Löwdin's projections in the DFT code, Au1's d orbitals hold 9.65 electrons, and dxy + dx²−y² − (dxz + dyz)/2 − dz² is −0.01, with z along the axis of Vzz; Au2's d orbitals hold 9.62 electrons, and dxy + dx²−y² − (dxz + dyz)/2 − dz² is −0.01, with z along the axis of Vzz. These counts move charge from anions to cations, so they compare only between sites with like neighbours, and to about 0.03 electron. A positive imbalance makes Vzz more positive, but uneven p orbitals, which aren't counted, often outweigh it.", "The gradient at Au1 and Au2 is less sure than the known error says. Those of linear gold(I) were 11 to 38% too small, and those of square-planar gold(III) up to 1.9 mm/s off, most of all where the measured one is near zero.", "At Ba, Sn1, Sn2, Sn3 and Ge, a coarser mesh of k-points may change the gradient by up to a quarter, or by 0.04 × 10²¹ V/m² where it is small."]}, "run_times": {"this_property": ["r²SCAN single point with electric field gradients (10 atoms, 1,440 k-points): 2.6 min on 4 vCPUs (Intel Xeon).", "r²SCAN single point with electric field gradients on a coarser k-mesh as a check (10 atoms, 648 k-points): 53 s on 4 vCPUs (Intel Xeon).", "r²SCAN single point (10 atoms, 300 k-points): 37 s on 4 vCPUs (AMD EPYC).", "Together these used 16 vCPU-minutes."]}}